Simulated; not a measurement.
{"formula": "Mg(IO3)2", "space_group": "P2_1", "property": "Seebeck coefficient against doping and temperature", "of": {"carriers": "electrons"}, "method": {"name": "Boltzmann equation at a constant relaxation time, on r²SCAN's bands with spin–orbit coupling", "program": "The DFT code and BoltzTraP2 26.3.1", "known_error": "In our only tests with gaps over 1 eV in r²SCAN, on three oxides and TiCoSb, whose gaps reach 2.2 eV, it fell short of all 14 measured coefficients, typically by a third. Our checks add no k-points between the lines that a note describes, so a value can occasionally be off by several times what they show, above all where many bands cross near an edge, as in a supercell."}, "notes": ["Each mass is that of one parabolic band with as many electrons and the same conductivity or Seebeck coefficient.", "The values without an axis are for grains of all orientations side by side. In so low a symmetry the axes are the conductivity's principal ones, which are found anew at each doping and temperature.", "While one sign of carrier conducts, the coefficient depends on how the relaxation time changes with energy, and not on its length. The second set of values has scattering in proportion to the density of states, which in doped crystals missed measurements by more, nearly always falling short, and sometimes had the wrong sign.", "The highest power factor is sought among the dopings of 10¹⁷ to 10²¹ per cm³ that give the coefficient the carriers' own sign, and leave the Fermi level within 0.5 eV of the gap.", "Doping only moves the Fermi level in the static crystal's bands, which is crude at 10²¹ per cm³. Phonon drag and polarons are left out, and whether the crystal can be so doped or so heated isn't calculated.", "The remaining notes are on the crystal's structure and ground state.", "The gap in r²SCAN is typically 20 to 30% too narrow, by our tests."], "caution": "The crystal's structure or ground state is in some doubt; see the notes after the results.", "structure": {"cell": {"a": 5.506, "b": 5.161, "c": 9.457, "beta": 90.33}, "sites": [["Mg", "2a", 0.2325, 0, 0.2455], ["I", "2a", 0.2622, 0.5734, 0.5669], ["I", "2a", 0.2697, 0.0924, 0.8994], ["O", "2a", 0.0127, 0.2331, 0.3731], ["O", "2a", 0.089, 0.2875, 0.7786], ["O", "2a", 0.1567, 0.2143, 0.0662], ["O", "2a", 0.3322, 0.7843, 0.4195], ["O", "2a", 0.4494, 0.7764, 0.1073], ["O", "2a", 0.4712, 0.7216, 0.6925]], "relaxed_in": "r²SCAN", "starting_structure": "a calculated one from the Materials Project"}, "values": {"net_doping_per_cm3": [1e+18, 1e+19, 1e+20, 1e+21], "seebeck_coefficient_microvolt_per_K": {"300 K": [-632, -434, -241, -79], "600 K": [-712, -514, -317, -130], "900 K": [-753, -555, -357, -164]}, "seebeck_coefficient_with_scattering_by_density_of_states_microvolt_per_K": {"300 K": [-571, -374, -188, -46], "600 K": [-663, -465, -269, -94], "900 K": [-713, -515, -318, -132]}, "seebeck_coefficient_by_axis_microvolt_per_K": {"best conducting": {"300 K": [-630, -432, -240, -79], "600 K": [-712, -513, -316, -130], "900 K": [-754, -556, -358, -166]}, "second": {"300 K": [-628, -430, -235, -81], "600 K": [-706, -507, -313, -145], "900 K": [-767, -569, -371, -178]}, "third": {"300 K": [-640, -443, -252, -76], "600 K": [-720, -521, -321, -111], "900 K": [-734, -536, -338, -141]}}, "conductivity_over_relaxation_time_1e18_per_ohm_m_s": {"300 K": [0.017, 0.17, 1.6, 14], "600 K": [0.014, 0.14, 1.4, 12], "900 K": [0.012, 0.12, 1.2, 11]}, "conductivity_over_relaxation_time_by_axis_1e18_per_ohm_m_s": {"best conducting": {"300 K": [0.024, 0.24, 2.4, 21], "600 K": [0.021, 0.21, 2.0, 18], "900 K": [0.018, 0.18, 1.7, 16]}, "second": {"300 K": [0.014, 0.14, 1.4, 12], "600 K": [0.012, 0.11, 1.1, 10], "900 K": [0.01, 0.1, 0.99, 9.4]}, "third": {"300 K": [0.011, 0.11, 1.1, 11], "600 K": [0.011, 0.1, 1.0, 8.6], "900 K": [0.0085, 0.085, 0.84, 7.0]}}, "fermi_level_above_the_conduction_band_bottom_eV": {"300 K": [-0.12, -0.06, 0.0, 0.11], "600 K": [-0.31, -0.19, -0.06, 0.09], "900 K": [-0.51, -0.33, -0.15, 0.06]}, "conductivity_mass_in_electron_masses": {"300 K": [1.7, 1.7, 1.7, 2.0], "600 K": [2.0, 2.0, 2.0, 2.3], "900 K": [2.3, 2.3, 2.4, 2.7]}, "seebeck_mass_in_electron_masses": {"300 K": [2.9, 2.9, 2.9, 2.7], "600 K": [2.7, 2.7, 2.7, 2.5], "900 K": [2.5, 2.5, 2.5, 2.3]}, "highest_power_factor_over_relaxation_time_1e10_W_per_m_K2_s": {"300 K": 12, "600 K": 22, "900 K": 29}, "doping_at_that_power_factor_per_cm3": {"300 K": 3e+20, "600 K": 6e+20, "900 K": 8e+20}, "seebeck_coefficient_at_that_power_factor_microvolt_per_K": {"300 K": -148, "600 K": -174, "900 K": -180}, "gap_of_these_bands_eV": 3.97}, "ground_state": {"method": "r²SCAN", "program": "dft", "energy_above_hull_meV_per_atom": 0, "magnetic_order": "none"}, "notes_on_the_results": {"notes": ["The bands have a gap of 3.97 eV, against a gap of 4.04 eV without spin–orbit coupling.", "Within 0.3 eV of their bottom, the conduction bands have minima at a point near k = (0, 0.4, 0) (2 valleys, in one spin–orbit branch), at the zone-boundary point k = (0.5, 0, 0) (one valley, 0.01 eV higher), at a point near k = (0, 0.35, 0.5) (2 valleys, in one spin–orbit branch, 0.25 eV higher), at the zone-boundary point k = (0.5, 0, −0.5) (one valley, in one spin–orbit branch, 0.30 eV higher) and further off at other points. Here k is in the reciprocal axes of the conventional cell. Valleys with a barrier of under 15 meV between them count as one. Where the coupling parts the spins, a valley that is named for a point may lie beside it. Where two bands cross, the interpolation can make the crossing look like a valley.", "The sums count the calculated bands' states within 1.2 eV of the band edges, with BoltzTraP2's limit on the Fermi function's argument (fd._FD_XMAX) set to 60. For the second set, our script finds the mean squared velocity at each energy in bins of 0.005 meV, on up to eight randomly shifted k-meshes.", "BoltzTraP2 interpolated the bands from 665 k-points that symmetry leaves distinct, and misses further points near the edges by about 1 meV. The crystal's lattice planes lie up to 9.5 Å apart, so each k-point near a band edge was put on a line of 12 across the zone, at right angles to those planes. As a check, the sums were repeated with lines of half as many, and with a Fourier series that is smoother from one line to the next, each time with other random shifts. That changes the given tables of Seebeck coefficients and conductivities by 3% or less, with a coefficient's size taken as at least 86 μV/K and at most 500.", "The remaining notes are on the crystal's structure and ground state.", "Only estimates put some other structures of this formula higher, so one may still be lower. They rest on stored DFT results in the DFT code's r²SCAN+rVV10, shifted by a fit to the scale of the DFT code's r²SCAN. Only the shift depends on structures that a learned potential relaxed."]}, "run_times": {"this_property": ["r²SCAN+SOC single point with band energies, 3 runs (18 atoms, 36 k-points): from 28 s (bands at 35 k-points) to 1.9 min (bands at 228 k-points) on 16 vCPUs (AMD EPYC), summing to 2.9 min.", "r²SCAN+SOC single point with band energies, 2 runs (18 atoms, 36 k-points, bands at 200 k-points): 1.9 to 2.0 min each on 16 vCPUs (Intel Xeon).", "BoltzTraP2, band interpolation and Boltzmann transport, 3 runs (18 atoms, 32 bands): from 31 s (365 irreducible k-points) to 43 s (665 irreducible k-points) on 4 vCPUs (AMD EPYC), summing to 1.8 min.", "BoltzTraP2, band interpolation and search for valleys (18 atoms, 32 bands, 271 irreducible k-points): 3 s on 4 vCPUs (AMD EPYC).", "Together these used 1.9 vCPU-hours."]}}